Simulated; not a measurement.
{"formula": "EuVO4", "space_group": "I4_1/amd", "property": "formation and cohesive energy", "units": {"formation energy": "eV per atom", "cohesive energy": "eV per atom"}, "notes": ["These energies are for 0 K, without zero-point motion, and without spin–orbit coupling unless their method names it.", "The starting structure is a calculated one from the Materials Project, with 12 atoms in the primitive cell.", "The ground states with a U are in PBE+U (U = 2.4 eV on V).", "Each ground state has the lowest of a few collinear magnetic orders, which needn't be the real crystal's.", "A method without structure_from relaxed the crystal itself. Its time sums all of its runs on this crystal, with any search of magnetic orders. A method with structure_from starts from that ground state, whose runs its time leaves out, and so does one with relaxed_again_from, which then relaxes the crystal by its own method. Runs on elements and free atoms, which many crystals share, are mostly left out too. Machines differ, so like runs' times can differ severalfold. K-points are counted before symmetry."], "notes_on_several_methods": [{"methods": ["LDA", "BLYP", "PBE", "PBEsol", "revPBE", "RPBE", "BEEF-vdW", "optB86b-vdW", "optB88-vdW", "PBE+D3", "rev-vdW-DF2", "revPBE+D3", "rVV10", "vdW-DF-cx", "vdW-DF2", "vdW-DF3-opt2"], "note": "The ground state's runs didn't search the filling of the open d or f shell, so a state of lower energy, perhaps with a gap, may have been missed."}], "calculated": {"the local density approximation": [{"method": "LDA", "program": "our DFT code", "notes": ["Its PAW files were made for PBE, and in tests two programs' LDA formation energies typically differed by 0.01 eV per atom, and by 0.02 in oxides."], "values": {"formation energy": -3.048}, "magnetic_order": "ferromagnetic", "vCPU_hours": 1.5, "longest_run": "Our DFT code, LDA relaxation (12 atoms, 256 k-points, spin-polarised, 9 steps): 54 s on 16 vCPUs (Intel Xeon)"}], "GGAs": [{"method": "BLYP", "program": "our DFT code", "values": {"formation energy": -2.895}, "magnetic_order": "ferromagnetic", "vCPU_hours": 4.5, "longest_run": "Our DFT code, BLYP relaxation (48 atoms, 60 k-points, spin-polarised, 7 steps): 6.8 min on 16 vCPUs (Intel Xeon)"}, {"method": "PBE", "program": "VASP 6.6.1", "values": {"formation energy": -2.746}, "magnetic_order": "ferromagnetic"}, {"method": "PBE", "program": "our DFT code", "values": {"formation energy": -2.74}, "magnetic_order": "ferromagnetic", "vCPU_hours": 2.4, "longest_run": "Our DFT code, PBE single point with band energies (12 atoms, 8×8×8 k-mesh, bands at 9 k-points, spin-polarised): 1.7 min on 4 vCPUs (Intel Xeon)"}, {"method": "PBEsol", "program": "our DFT code", "values": {"formation energy": -2.797}, "magnetic_order": "ferromagnetic", "vCPU_hours": 2.4, "longest_run": "Our DFT code, PBEsol relaxation (12 atoms, 6×6×6 k-mesh, spin-polarised, 7 steps): 78 s on 16 vCPUs (Intel Xeon)"}, {"method": "PBEsol", "program": "VASP 6.6.1", "values": {"formation energy": -2.808}, "magnetic_order": "ferromagnetic"}, {"method": "revPBE", "program": "our DFT code", "values": {"formation energy": -2.599}, "magnetic_order": "ferromagnetic", "vCPU_hours": 1.8, "longest_run": "Our DFT code, revPBE single point (12 atoms, 8×8×8 k-mesh, spin-polarised): 69 s on 4 vCPUs (Intel Xeon)"}, {"method": "RPBE", "program": "our DFT code", "values": {"formation energy": -2.593}, "magnetic_order": "ferromagnetic", "vCPU_hours": 2.1, "longest_run": "Our DFT code, RPBE single point (24 atoms, 256 k-points, spin-polarised): 92 s on 16 vCPUs (Intel Xeon)"}], "GGAs with dispersion forces": [{"method": "BEEF-vdW", "program": "VASP 6.6.1", "values": {"formation energy": -2.715}, "magnetic_order": "ferromagnetic"}, {"method": "optB86b-vdW", "program": "VASP 6.6.1", "values": {"formation energy": -2.901}, "magnetic_order": "ferromagnetic"}, {"method": "optB88-vdW", "program": "VASP 6.6.1", "values": {"formation energy": -2.988}, "magnetic_order": "ferromagnetic"}, {"method": "PBE+D3", "program": "our DFT code", "values": {"formation energy": -2.756}, "magnetic_order": "ferromagnetic", "vCPU_hours": 2.7, "longest_run": "Our DFT code, PBE+D3 single point (12 atoms, 8×8×8 k-mesh, spin-polarised): 1.7 min on 4 vCPUs (Intel Xeon)"}, {"method": "rev-vdW-DF2", "program": "VASP 6.6.1", "values": {"formation energy": -2.891}, "magnetic_order": "ferromagnetic"}, {"method": "revPBE+D3", "program": "our DFT code", "values": {"formation energy": -2.634}, "magnetic_order": "ferromagnetic", "vCPU_hours": 2.7, "longest_run": "Our DFT code, revPBE+D3 relaxation (48 atoms, 60 k-points, spin-polarised, 7 steps): 93 s on 16 vCPUs (Intel Xeon)"}, {"method": "rVV10", "program": "VASP 6.6.1", "values": {"formation energy": -2.948}, "magnetic_order": "ferromagnetic"}, {"method": "vdW-DF-cx", "program": "VASP 6.6.1", "values": {"formation energy": -2.837}, "magnetic_order": "ferromagnetic"}, {"method": "vdW-DF2", "program": "VASP 6.6.1", "values": {"formation energy": -3.079}, "magnetic_order": "ferromagnetic"}, {"method": "vdW-DF3-opt2", "program": "VASP 6.6.1", "values": {"formation energy": -2.923}, "magnetic_order": "ferromagnetic"}], "meta-GGAs": [{"method": "r²SCAN", "program": "our DFT code", "values": {"formation energy": -2.981, "cohesive energy": 6.02}, "magnetic_order": "ferromagnetic, undecided", "vCPU_hours": 2.9, "longest_run": "Our DFT code, r²SCAN single point (24 atoms, 48 k-points, spin-polarised, light settings): 3.0 min on 4 vCPUs (Intel Xeon)"}, {"method": "r²SCAN", "program": "VASP 6.6.1", "values": {"formation energy": -2.996, "cohesive energy": 6.01}, "magnetic_order": "ferromagnetic, undecided"}, {"method": "r²SCAN+D3", "program": "our DFT code", "values": {"formation energy": -2.993}, "magnetic_order": "ferromagnetic, undecided", "vCPU_hours": 4.0, "longest_run": "Our DFT code, r²SCAN+D3 relaxation (24 atoms, 63 k-points, spin-polarised, 8 steps): 3.5 min on 16 vCPUs (Intel Xeon)"}, {"method": "r²SCAN+D4", "program": "our DFT code", "values": {"formation energy": -3.023}, "magnetic_order": "ferromagnetic, undecided", "vCPU_hours": 3.2, "longest_run": "Our DFT code, r²SCAN+D4 single point (24 atoms, 54 k-points, spin-polarised, light settings): 4.0 min on 4 vCPUs (Intel Xeon)"}, {"method": "r²SCAN+rVV10", "program": "our DFT code", "values": {"formation energy": -3.027, "cohesive energy": 6.15}, "magnetic_order": "ferromagnetic, undecided", "vCPU_hours": 4.1, "longest_run": "Our DFT code, r²SCAN+rVV10 relaxation (24 atoms, 63 k-points, spin-polarised, 8 steps): 3.4 min on 16 vCPUs (Intel Xeon)"}], "functionals with a Hubbard U": [{"method": "PBE+U", "program": "our DFT code", "is_fitted_to_such_measurements": true, "notes": ["The reference energies of O₂, F₂, Cl₂ and each metal with a U, and most values of U, were fitted to measured formation enthalpies, which may have included this crystal's."], "values": {"formation energy": -2.891}, "magnetic_order": "ferromagnetic", "vCPU_hours": 3.1, "longest_run": "Our DFT code, PBE+U single point (24 atoms, 48 k-points, spin-polarised, light settings): 3.2 min on 4 vCPUs (Intel Xeon)"}], "hybrid functionals": [{"method": "B3LYP", "program": "our DFT code", "values": {}, "magnetic_order": "ferromagnetic, undecided", "vCPU_hours": 5.1, "longest_run": "Our DFT code, r²SCAN single point (24 atoms, 48 k-points, spin-polarised, light settings): 3.0 min on 4 vCPUs (Intel Xeon)", "notes_on_the_results": {"notes": ["Its formation energy is from distorted bcc Eu (space group Cmme, antiferromagnetic in the lowest state that our search found in B3LYP), bcc V (space group Im-3m) and O₂ molecules."]}}, {"method": "HSE06", "program": "our DFT code", "values": {"formation energy": -2.856}, "magnetic_order": "ferromagnetic, undecided", "vCPU_hours": 5.2, "longest_run": "Our DFT code, r²SCAN single point (24 atoms, 48 k-points, spin-polarised, light settings): 3.0 min on 4 vCPUs (Intel Xeon)", "notes_on_the_results": {"notes": ["Its formation energy is from distorted bcc Eu (space group Cmme, antiferromagnetic in the lowest state that our search found in HSE06), bcc V (space group Im-3m, ferromagnetic in the lowest state that our search found in HSE06, unlike the real metal; the moments lower it by about 35 meV per atom) and O₂ molecules."]}}, {"method": "HSE06+D3", "program": "our DFT code", "values": {"formation energy": -2.868}, "magnetic_order": "ferromagnetic, undecided", "vCPU_hours": 6.2, "longest_run": "Our DFT code, r²SCAN+rVV10 relaxation (24 atoms, 63 k-points, spin-polarised, 8 steps): 3.4 min on 16 vCPUs (Intel Xeon)", "notes_on_the_results": {"notes": ["Its formation energy is from distorted bcc Eu (space group Cmme, antiferromagnetic in the lowest state that our search found in HSE06+D3), bcc V (space group Im-3m, ferromagnetic in the lowest state that our search found in HSE06+D3, unlike the real metal; the moments lower it by about 35 meV per atom) and O₂ molecules."]}}, {"method": "HSEsol", "program": "our DFT code", "values": {"formation energy": -2.927}, "magnetic_order": "ferromagnetic, undecided", "vCPU_hours": 9.9, "longest_run": "Our DFT code, HSEsol relaxation (12 atoms, 45 k-points, spin-polarised, 6 steps): 7.3 min on 16 vCPUs (Intel Xeon)", "notes_on_the_results": {"notes": ["Its formation energy is from distorted bcc Eu (space group Cmme, antiferromagnetic in the lowest state that our search found in HSEsol), bcc V (space group Im-3m, ferromagnetic in the lowest state that our search found in HSEsol, unlike the real metal) and O₂ molecules."]}}, {"method": "PBE0", "program": "our DFT code", "values": {}, "magnetic_order": "ferromagnetic, undecided", "vCPU_hours": 4.7, "longest_run": "Our DFT code, r²SCAN single point (24 atoms, 48 k-points, spin-polarised, light settings): 3.0 min on 4 vCPUs (Intel Xeon)", "notes_on_the_results": {"notes": ["Its formation energy is from distorted bcc Eu (space group Cmme, antiferromagnetic in the lowest state that our search found in PBE0), bcc V (space group Im-3m) and O₂ molecules."]}}, {"method": "r²SCAN0", "program": "our DFT code", "values": {}, "magnetic_order": "ferromagnetic, undecided", "vCPU_hours": 6.2, "longest_run": "Our DFT code, r²SCAN0 single point (12 atoms, 45 k-points, spin-polarised): 3.8 min on 16 vCPUs (Intel Xeon)", "notes_on_the_results": {"notes": ["Its formation energy is from distorted bcc Eu (space group Cmme, antiferromagnetic in the lowest state that our search found in r²SCAN0), bcc V (space group Im-3m) and O₂ molecules."]}}, {"method": "r²SCANh", "program": "our DFT code", "values": {}, "magnetic_order": "ferromagnetic, undecided", "vCPU_hours": 5.1, "longest_run": "Our DFT code, r²SCAN single point (24 atoms, 48 k-points, spin-polarised, light settings): 3.0 min on 4 vCPUs (Intel Xeon)", "notes_on_the_results": {"notes": ["Its formation energy is from distorted bcc Eu (space group Cmme, antiferromagnetic in the lowest state that our search found in r²SCANh), bcc V (space group Im-3m) and O₂ molecules."]}}]}, "without_a_value": [{"methods": ["AM05 in VASP"], "why": "It ran, and gave no value of this that we count. Its report says: Elemental O couldn't be calculated in AM05, so there is no formation energy."}, {"methods": ["r²SCAN in ABINIT"], "why": "It ran, and gave no value of this that we count."}, {"methods": ["SCAN in VASP"], "why": "Our set-up doesn't run it."}, {"methods": ["revTPSS in VASP"], "why": "Our set-up doesn't run it."}, {"methods": ["MS2 in VASP"], "why": "Our set-up doesn't run it."}, {"methods": ["r²SCAN-L in VASP"], "why": "Our set-up doesn't run it."}, {"methods": ["OFR2 in VASP"], "why": "Our set-up doesn't run it."}]}